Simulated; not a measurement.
{"film": "amorphous In–Zn oxide (In:Zn = 2:1)", "defect": "one added H", "series": "Added H atoms in amorphous In–Zn oxide (In:Zn = 2:1), from site to site", "method": "Plane-wave PAW DFT in our DFT code, at the one k-point (¼, ¼, ¼) and at the film's own fixed lattice. r²SCAN found the structures, with the middle of a smooth cutoff at 330 eV in the searches and then at 540 eV. HSE06, DD-PBE0 and HISS are single points at those structures, at 510 eV. DD-PBE0 has 1/ε∞ = 0.246 of exact exchange, by the film's calculated ε∞, and HISS is a double range-separated hybrid. An even number of electrons was relaxed without spin, and then tested for a lower magnetic state in r²SCAN, but in the hybrids only at saddles with a narrow gap. \"HSE06, relaxed\" is no single point, but has each structure converged again in HSE06. At each charge DFT relaxed starting structures about the site, and for a full shell that stayed there a learned potential proposed more. The lowest form at the site was taken, which needn't be the lowest in the cell. Where hops were searched, it then settled, step by step, into any lower minimum that it reaches with its electrons kept, either over less than 0.2 eV or, if that minimum is no hop away, by a way no higher than its lowest hop. Values are for the settled form unless they say otherwise. H was searched throughout one sphere, of radius 3.5 Å about an O, so its forms lie at different places. At +1 it's a hydroxyl. At −1 it was searched as H⁻ on metal, and separately as a hydroxyl beside two electrons that metals trap within 4.2 Å of the H, and a level takes the lower of those in each method unless it says otherwise. That second search mostly began by drawing two metals together as the O between them made way. It had no learned potential, hops or settling, so how fast its form arises is unknown, and charge 0 wasn't started from it. A formation energy has the Fermi level at the conduction edge, counts O from ½O₂ and H from ½H₂ at rest, and has Kumagai and Oba's correction for a charge's images. A level (q/q′) is the Fermi level at which those charges tie. Levels are counted from the same method's conduction edge in the perfect cell, with its atoms at rest, so a negative one is in the gap and a positive one in the band. That edge is at Γ, from a 2×2×2 mesh. Electrons that spread over more than a quarter of the atoms are the band's, and give no value. Atoms' shares and charges, lengths and harmonic wavenumbers are r²SCAN's. A free energy adds the ideal gas and three modes for each atom that comes or goes, and no other change in the film's vibrations or edges. To see whether the glass itself had relaxed, each full shell's form was undone, with any missing O put back in the best of up to 25 holes. A form one hop away wasn't, and may include such a gain. It's the end of one of the lowest few hops, and others may end lower. In, Ga and Zn count as bonded to O within 2.65, 2.35 and 2.5 Å, and to H within 2.45, 2.2 and 2.25. A bond to O is broken or made if it passes that by 0.15 Å on both sides. Coordinates are in Å from the O, the vacant site, the H or the middle of two H.", "film's_making": "The film is modelled by 8 cubic, periodic and stoichiometric cells of 168 atoms, with no surface and no hydrogen of their own. A learned potential cooled each from a melt, at 30 K/ps from 1,900 to 700 K, at no pressure. Most compositions were cooled more slowly, but those like this one then tend to crystallise. r²SCAN relaxed the cells to zero pressure, though a cube keeps a shear stress of about 1 GPa, and aged them: it put a vacancy (neutral, and +2) or a proton at each O, or a hydride beside each metal atom, relaxed, undid that and relaxed again, and kept any form that was over 0.04 eV lower with no O–O or metal–metal bond. A wider search can still find lower ones. A sputtered or ALD film isn't made so, and its structure may differ.", "known_errors": "At 34 sites r²SCAN's search was repeated with twice the effort and another seed. Of their 60 forms, 49 kept their energy within 0.05 eV. Seven came out lower, by up to 0.4 eV (about 30% of r²SCAN's gap), and four higher, by up to 0.75. Forms in five compositions were relaxed again in cells eight times as large, in r²SCAN at the lower cutoff and with no new search. Some bare vacancies then gave their electrons to the band, and fell by 0.4 to 1.5 eV (30% of r²SCAN's gap or more), so the small cell can hold forms that a film wouldn't. They were all three neutral ones whose filled level lay within 0.3 eV of the conduction edge, three of 13 from there to 0.7, and seven of nine at +1 within 0.6, but none of 13 deeper forms. With electrons kept at the defect, 39 levels moved by 0.05 eV (root mean square; 4% of that gap), and 81 formation energies by 0.06, but 20 others, in which more than five atoms move over 0.5 Å, by 0.18 (15%). At the same structures, 16 r²SCAN levels differed in VASP by 0.04 eV, and 40 formation energies by 0.07 (root mean squares; 3 and 5% of the gap). From each method's conduction edge, 29 levels lay on average 0.57 eV higher in r²SCAN than in the RPA with G₀W₀'s edge, and 0.40 higher in HSE06 (19 and 14% of G₀W₀'s gap). DD-PBE0's and HISS's differed from the RPA's by 2 and 5% of it (root mean squares), though their gaps are 17% wider. Those tests were made before the hydroxyl was searched at −1. With about twice the starts its energy stayed within 0.05 eV at 17 of 24 sites, fell at six, by up to 0.3 eV (about 25% of r²SCAN's gap), and rose at one, by 0.4. A site then also starts from the whole cell's other minima, which lowered about one in eight, by a median of 0.3 eV and up to 1.2. Others may be missed by as much. In cells eight times as large, 20 forms with two electrons trapped beside one H were relaxed again too. Five of the nine whose filled level lay over r²SCAN's conduction edge or within 0.3 eV of it gave them to the band, but none of 11 deeper ones. With their electrons kept, their levels moved by 0.05 eV (root mean square; 3% of r²SCAN's gap). With the hydroxyl, 13 r²SCAN levels differed in VASP by 0.02 eV (2% of the gap), and 11 lay on average 0.57 eV over the RPA's, HSE06's 0.36 over, DD-PBE0's 0.04 under and HISS's 0.06 over (19, 12, 1 and 2% of G₀W₀'s gap). The correction for images puts its whole charge at the H, which by a model of two point charges lowers its level by about 0.02 eV.", "lab_check": "We found no measured thermodynamic level or formation energy of this defect in an amorphous film, so those and their trends with composition are unchecked. r²SCAN and HSE06 make H a shallow donor in crystalline ZnO, In₂O₃ and β-Ga₂O₃, as H or muonium is observed to be, while DD-PBE0 and HISS put its (+1/−1) level 0.3 eV under β-Ga₂O₃'s conduction edge. In dense amorphous InGaZnO₄ each method makes the lowest H⁺ stabler than the lowest H⁻ up to the conduction edge, in all eight cells, and in HSE06 no neutral atom was stable at any of 58 sites, as measured carriers and muons imply. A hydroxyl beside two trapped electrons, which was searched after that check, is stabler than the cell's lowest H⁺ at the edge in one of them in DD-PBE0 and HISS, and in none in r²SCAN or HSE06. With no bar set, H⁻'s filled level there (at the 50 or so sites where it stood out from the valence band) was on average 27% shallower in HSE06 than a measured state that grows with H but may be OH's, and 3 to 6% deeper in HISS and DD-PBE0. Five of hydrogen's harmonic wavenumbers in crystalline ZnO and In₂O₃ were 5.3% from measured ones in r²SCAN (root mean square, with the stretches' anharmonicity taken out), which just misses our bar of 5%. HSE06's gap of amorphous InGaZnO₄ is 21% under measured ones, and DD-PBE0's and HISS's are 8 to 9% over.", "cell": {"atoms": "In48 Zn24 O96", "side_Å": 13.0, "film's_density_g/cm³": 6.48}, "site": "cell 2, site 156, an O that was chosen at random, apart from its cell's others", "cell's_gap_eV": {"r²SCAN": 0.71, "HSE06": 1.81, "DD-PBE0": 2.46, "HISS": 2.69, "HSE06, relaxed": 1.94}, "calculated_static_permittivity_in_the_correction": 14.2, "charges": [{"charge": "+1", "starting_structures": "54, of which 9 went to another place or bonding", "hydrogen_is": "a hydroxyl", "hydrogen": [{"nearest_O_Å": 0.996, "next_O_Å": 1.73, "between_those_O_Å": 2.69, "nearest_O's_metals": "Zn at 2.05 Å (4 O), In at 2.21 Å (6 O), Zn at 2.30 Å (5 O)", "Bader_charge_e": 0.61}], "from_the_chosen_site_Å": 3.33, "film's_change": {"furthest_move": "O by 1.00 Å", "move_over_0.5_Å": "3 O and 1 In", "bonds_broken": "2 In–O", "bonds_made": "1 In–O and 2 Zn–O"}, "atoms_within_3.5_Å_xyz": "H 0.00 0.00 0.00; O -0.90 0.39 -0.16; O 1.45 -0.52 0.79; Zn -2.03 -0.95 0.91; In -1.11 0.73 -2.33; In 1.74 1.49 1.49; O -0.07 0.88 2.61; Zn -1.22 2.05 1.40; O 1.00 0.11 -2.63; In 0.64 -1.27 2.54; Zn 1.10 2.80 -1.11; O 2.75 1.73 -0.48; O -1.27 -2.17 2.20; O 0.63 3.20 0.84; Zn 3.00 -1.52 0.28", "H's_wavenumbers_cm⁻¹": [3115, 1081, 1016], "formation_energy_eV": {"r²SCAN": -1.61, "HSE06": -1.57, "DD-PBE0": -1.28, "HSE06, relaxed": -1.46}, "of_which_the_images'_correction_in_r²SCAN_eV": 0.05, "to_add_for_a_free_energy_eV": {"for its H, against 0.05 bar of H₂": {"100 °C": 0.44}}}, {"charge": "0", "searched_without": "any start from the hydroxyl beside trapped electrons, which with one electron may be a form too, and the lowest", "starting_structures": "2, of which 2 gave electrons to the conduction band", "no_form": "r²SCAN found none here, and the hybrids weren't tried."}, {"charge": "−1", "searched_as": "H⁻ on metal", "starting_structures": "45, of which 5 went to another place or bonding and 20 gave electrons to the conduction band", "hydrogen_is": "H on metal", "hydrogen": [{"nearest_O_Å": 2.449, "its_metals": "Zn at 1.66 Å (3 O), In at 1.96 Å (4 O)", "Bader_charge_e": -0.44}], "from_the_chosen_site_Å": 2.38, "film's_change": {"furthest_move": "O by 1.23 Å", "move_over_0.5_Å": "3 O", "bonds_broken": "1 In–O and 1 Zn–O", "bonds_made": "1 In–O and 1 Zn–O"}, "H's_wavenumbers_cm⁻¹": [1491, 995, 669], "highest_filled_Kohn–Sham_level_with_over_8%_on_H,_where_near_or_over_the_valence_edge_eV": {"r²SCAN": -0.48, "HSE06": -1.36, "DD-PBE0": -2.01, "HISS": -2.15, "HSE06, relaxed": -1.4}, "formation_energy_eV": {"r²SCAN": 1.99, "HSE06": 1.81, "DD-PBE0": 1.51, "HSE06, relaxed": 1.84}, "of_which_the_images'_correction_in_r²SCAN_eV": 0.08, "a_lower_form_one_hop_away": {"hop": "H moves among the metals", "barrier_in_r²SCAN_eV": 1.04, "formation_energy_eV": {"r²SCAN": 1.9, "HSE06": 1.6, "DD-PBE0": 1.32, "HISS": 1.05, "HSE06, relaxed": 1.62}}, "to_add_for_a_free_energy_eV": {"for its H, against 0.05 bar of H₂": {"100 °C": 0.31}}}, {"charge": "−1", "searched_as": "a hydroxyl beside two trapped electrons", "starting_structures": "95, of which 81 gave electrons to the conduction band and 5 went to another place or bonding", "hydrogen_is": "a hydroxyl", "hydrogen": [{"nearest_O_Å": 0.984, "next_O_Å": 1.92, "between_those_O_Å": 2.87, "nearest_O's_metals": "In at 2.16 Å (6 O), In at 2.30 Å (6 O)", "Bader_charge_e": 0.59}], "trapped_electrons": {"of_the_highest_filled_level": "In with 3 O has 19% (and gains 0.68 e), In with 3 O has 15% (and gains 0.44 e)", "closest_of_those_metals": "In–In at 2.71 Å, against 3.30 in the perfect film"}, "from_the_chosen_site_Å": 3.18, "film's_change": {"furthest_move": "In by 2.09 Å", "move_over_0.5_Å": "2 In, 2 Zn and 6 O", "bonds_broken": "7 In–O and 3 Zn–O", "bonds_made": "2 In–O and 3 Zn–O"}, "atoms_within_3.5_Å_xyz": "H 0.00 0.00 0.00; O 0.69 -0.68 -0.17; O -0.86 1.68 0.37; Zn 0.75 1.51 1.38; In 0.78 -0.74 -2.33; O 1.00 1.45 -2.15; Zn -0.55 2.54 -1.37; In -1.23 -2.32 1.57; In 2.93 -0.85 0.36; O 2.41 0.34 2.08; O -1.21 -0.89 -2.95; O -1.98 -0.80 2.72; O 2.13 2.64 0.72; In 0.71 -3.42 0.03", "H's_wavenumbers_cm⁻¹": [3336, 1017, 720], "trapped_electrons'_Kohn–Sham_level_eV": {"r²SCAN": -0.21, "HSE06": -0.79, "DD-PBE0": -1.42, "HISS": -1.33}, "formation_energy_eV": {"r²SCAN": 1.45, "HSE06": 1.02, "DD-PBE0": 0.74, "HISS": 0.46}, "of_which_the_images'_correction_in_r²SCAN_eV": 0.09, "relaxed_at_+1,_in_r²SCAN_at_the_lower_cutoff": {"over_the_form_given_at_+1_eV": 1.44, "film's_furthest_atom_from_its_first_place_Å": 2.11}}], "level_(+1/−1)_from_the_conduction_edge_eV": {"r²SCAN": 1.53, "HSE06": 1.29, "DD-PBE0": 1.01, "HISS": 0.89}, "that_level_with_each_form_at_−1_eV": {"searched as H⁻ on metal": {"r²SCAN": 1.8, "HSE06": 1.69, "DD-PBE0": 1.39, "HSE06, relaxed": 1.65}, "searched as a hydroxyl beside two trapped electrons": {"r²SCAN": 1.53, "HSE06": 1.29, "DD-PBE0": 1.01, "HISS": 0.89}}, "that_level_with_the_lower_forms_one_hop_away_eV": {"r²SCAN": 1.53, "HSE06": 1.29, "DD-PBE0": 1.01, "HISS": 0.89}, "stable_charge_at_the_conduction_edge,_before_any_hop": {"r²SCAN": "+1", "HSE06": "+1", "DD-PBE0": "+1", "HISS": "+1"}, "those_methods_agree_on_it": true, "repeats": [{"method": "r²SCAN in VASP 6.6.1, with its usual PAW potentials (In_d, Ga_d, Zn, O and H), at 600 eV and at the same k-point and structures. Where a filled level lies within 0.5 eV of the conduction edge, the lower of a singlet and a triplet is taken. A charged cell's PBEsol start warns of BRMIX, as it begins from neutral atoms. The gases, the alignment, the gap and the edge are VASP's own, the last two from a run at Γ alone.", "cell's_gap_eV": 0.67, "formation_energy_by_charge,_with_the_first_form_at_−1_eV": {"+1": -1.58, "−1": 2.01}, "level_(+1/−1)_with_the_first_form_at_−1,_from_the_conduction_edge_eV": 1.79}], "notes": ["At charge +1, the film doesn't go back once the defect is undone, but in r²SCAN stays 0.06 eV over where it began.", "HSE06's relaxation of the perfect film moved an atom by 0.8 Å, so its formation energies may include a change of the film's own.", "In the second form at −1, in r²SCAN, the highest filled level lies over the conduction edge or within 0.3 eV of it, so in a larger cell the band may take its electrons.", "In the second form at −1, relaxing in HSE06 led to another structure, with a move of 1.0 Å, so that has no value.", "In the second form at −1, the film doesn't go back once the defect is undone, but in r²SCAN stays 1.15 eV over where it began."], "note_on_the_runs": "A run of rough relaxations has up to four, with the time of all and the steps of the longest.", "run_times": ["rough r²SCAN relaxations of a search, in our DFT code, 55 runs (168 to 169 atoms): 47 to 2,999 s each on 4 vCPUs (AMD EPYC, Intel Xeon).", "relaxations with a learned potential, and not DFT, 2 runs (169 atoms): 7 to 8 s each on one shared H100.", "r²SCAN relaxation and single point, in our DFT code, 7 runs (168 to 169 atoms): 157 to 212 s each on 8 vCPUs (AMD EPYC).", "single points in HSE06, DD-PBE0, HISS, with the search for lower states, in our DFT code, 3 runs (168 to 169 atoms): 40 to 50 s each on one H200.", "HSE06 relaxation and single point, in our DFT code, 3 runs (168 to 169 atoms): 20 to 26 s each on one H200.", "r²SCAN force constants by finite differences, in our DFT code, 3 runs (169 atoms): 215 to 364 s each on 8 vCPUs (AMD EPYC).", "rough r²SCAN relaxations of a search, in our DFT code, 2 runs (169 atoms): 62 to 306 s each on 8 vCPUs (AMD EPYC).", "the molecule H₂ in each method, in our DFT code (2 atoms): 141 s on 8 vCPUs (AMD EPYC).", "single points in HSE06, DD-PBE0, HISS, with the search for lower states, in our DFT code (169 atoms): 717 s on 16 vCPUs (AMD EPYC).", "HSE06 relaxation and single point, in our DFT code (169 atoms): 43 s on one H100.", "single points in r²SCAN, HSE06, DD-PBE0, HISS, with the search for lower states, in our DFT code (168 atoms): 145 s on one H200.", "single points in HSE06, with the search for lower states, in our DFT code (168 atoms): 40 s on one H200."]}